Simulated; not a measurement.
{"formula": "NaPO3", "space_group": "P-1", "property": "Bader charges", "method": {"name": "r²SCAN, with Bader's analysis of the density", "program": "our DFT code", "known_error": "In our tests on over 100 crystals, our DFT code's and VASP's mean charges of an element differed by 0.01 e in the median, and by about 0.3 e at most, in perchlorates, where our DFT code's match a calculation with all the electrons."}, "notes": ["Sites are numbered by element in the order of the structure's list, and are given only where an element's atoms differ by 0.05 e or more.", "A Bader charge is not an oxidation state: in a salt it's usually smaller, and in an alloy it also counts how the atoms share the space.", "Our own script averages the atoms' charges, and gives any maximum of the density on a bond between two like atoms of a non-metal or metalloid to those atoms.", "The remaining notes are on the crystal's structure and ground state.", "The gap in r²SCAN is typically 20 to 30% too narrow, by our tests."], "values": {"mean_charges_e": {"Na": 0.9, "P": 3.86, "O": -1.59}, "charges_of_unlike_sites_e": {"O1": -1.58, "O2": -1.57, "O3": -1.62, "O4": -1.62, "O5": -1.57, "O6": -1.57, "O7": -1.57, "O8": -1.58, "O9": -1.62}, "mean_basin_volumes_Å3": {"Na": 8.3, "P": 3.0, "O": 17.2}}, "structure": {"cell": {"a": 7.017, "b": 7.066, "c": 7.832, "alpha": 93.61, "beta": 103.12, "gamma": 90.01}, "sites": [["Na", "2i", 0.0551, 0.2516, 0.2799], ["Na", "2i", 0.256, 0.4769, 0.0148], ["Na", "2i", 0.4215, 0.7434, 0.7017], ["P", "2i", 0.0405, 0.7369, 0.3187], ["P", "2i", 0.2806, 0.9461, 0.1162], ["P", "2i", 0.3792, 0.2644, 0.6784], ["O", "2i", 0.0431, 0.5623, 0.2016], ["O", "2i", 0.1271, 0.7334, 0.5099], ["O", "2i", 0.132, 0.9133, 0.2424], ["O", "2i", 0.1772, 0.1839, 0.7105], ["O", "2i", 0.2424, 0.8062, 0.962], ["O", "2i", 0.2755, 0.1541, 0.0956], ["O", "2i", 0.3658, 0.2694, 0.4873], ["O", "2i", 0.4415, 0.4381, 0.7968], ["O", "2i", 0.4893, 0.9124, 0.247]], "relaxed_in": "r²SCAN", "starting_structure": "a calculated one from the Materials Project"}, "ground_state": {"method": "r²SCAN", "program": "our DFT code", "energy_above_hull_meV_per_atom": 0, "magnetic_order": "none"}, "run_times": {"this_property": ["Our DFT code, r²SCAN single point with Bader charges (30 atoms, 120 k-points): 25 s on 16 vCPUs (AMD EPYC)."]}}